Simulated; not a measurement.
{"series": "Defects on Se's site in ZnSe, at a charge of +1, as scatterers of heat", "what_changes": "the guest", "about": "These values are gathered from the members' own records, and the series may have further members that aren't given here. A pair of members is compared in the methods that have both. The methods disagree on it if two put it in opposite orders, each by more than any stated margin, and it's otherwise too close to tell if one is within that margin. Signs are counted likewise. A percentage is null where the mean size is within the margin. Agreement between methods doesn't show that they're right.", "quantities": [{"quantity": "the thermal resistivity that 1e20 defects per cm³ add at 300 K, in m K/kW", "methods_and_checks": ["Each value is from VASP's force constants in that method, our T-matrix for one defect, and phono3py's Boltzmann equation, with our own sum over the three lowest branches. HSE06 and PBEsol take part of their force constants from r²SCAN, so the three aren't independent. Scattering by free carriers is left out, and for dopants that give them the measured added resistivity is typically four times r²SCAN's. For other impurities r²SCAN's is typically off by a factor of 1.6, either way. Both missed our pass mark of 1.5. Defects nearly always lower the conductivity, so the tally of signs says little here."], "members": [{"member": "H", "note": "In r²SCAN the guest has moved 0.8 Å off the site of the Se that it replaces, so it isn't a plain substitution.", "r²SCAN": 43.2, "HSE06": 46.3, "PBEsol": 46.4}, {"member": "F", "note": "It's rough in r²SCAN and PBEsol, for a reason that its own record gives. In r²SCAN the guest has moved 0.6 Å off the site of the Se that it replaces, so it isn't a plain substitution.", "r²SCAN": 55.9, "HSE06": 52.6, "PBEsol": 56.4}], "agreement": {"all methods": {"on_each_member's_sign": {"agree": 2, "disagree": 0}, "on_each_pair's_order": {"agree": 1, "disagree": 0}}, "HSE06 against r²SCAN": {"on_each_member's_sign": {"agree": 2, "disagree": 0}, "on_each_pair's_order": {"agree": 1, "disagree": 0}, "mean_difference": -0.1, "mean_absolute_difference_as_percent_of_the_mean_size": 6.5, "mean_absolute_difference_in_changes_between_members_as_percent_of_their_mean_size": 50.4}, "PBEsol against r²SCAN": {"on_each_member's_sign": {"agree": 2, "disagree": 0}, "on_each_pair's_order": {"agree": 1, "disagree": 0}, "mean_difference": 1.85, "mean_absolute_difference_as_percent_of_the_mean_size": 3.7, "mean_absolute_difference_in_changes_between_members_as_percent_of_their_mean_size": 21.3}}}, {"quantity": "the fall in the conductivity, as a mean over directions, at 300 K with 1e20 defects per cm³, in per cent", "methods_and_checks": ["Each value is from VASP's force constants in that method, our T-matrix for one defect, and phono3py's Boltzmann equation, with our own sum over the three lowest branches. HSE06 and PBEsol take part of their force constants from r²SCAN, so the three aren't independent. Scattering by free carriers is left out, and for dopants that give them the measured added resistivity is typically four times r²SCAN's. For other impurities r²SCAN's is typically off by a factor of 1.6, either way. Both missed our pass mark of 1.5. Defects nearly always lower the conductivity, so the tally of signs says little here."], "members": [{"member": "H", "note": "In r²SCAN the guest has moved 0.8 Å off the site of the Se that it replaces, so it isn't a plain substitution.", "r²SCAN": 44.6, "HSE06": 45.3, "PBEsol": 46.4}, {"member": "F", "note": "It's rough in r²SCAN and PBEsol, for a reason that its own record gives. In r²SCAN the guest has moved 0.6 Å off the site of the Se that it replaces, so it isn't a plain substitution.", "r²SCAN": 51.0, "HSE06": 48.5, "PBEsol": 51.3}], "agreement": {"margin": 1.0, "all methods": {"on_each_member's_sign": {"agree": 2, "disagree": 0}, "on_each_pair's_order": {"agree": 1, "disagree": 0}}, "HSE06 against r²SCAN": {"on_each_member's_sign": {"agree": 2, "disagree": 0}, "on_each_pair's_order": {"agree": 1, "disagree": 0}, "mean_difference": -0.9, "mean_absolute_difference_as_percent_of_the_mean_size": 3.3, "mean_absolute_difference_in_changes_between_members_as_percent_of_their_mean_size": 50.0}, "PBEsol against r²SCAN": {"on_each_member's_sign": {"agree": 2, "disagree": 0}, "on_each_pair's_order": {"agree": 1, "disagree": 0}, "mean_difference": 1.05, "mean_absolute_difference_as_percent_of_the_mean_size": 2.2, "mean_absolute_difference_in_changes_between_members_as_percent_of_their_mean_size": 23.4}}}, {"quantity": "the guest's mean stiffness against being moved alone, as a change in per cent from that of the atom that it replaces", "methods_and_checks": ["Each value is from VASP's force constants in that method, our T-matrix for one defect, and phono3py's Boltzmann equation, with our own sum over the three lowest branches. HSE06 and PBEsol take part of their force constants from r²SCAN, so the three aren't independent. Scattering by free carriers is left out, and for dopants that give them the measured added resistivity is typically four times r²SCAN's. For other impurities r²SCAN's is typically off by a factor of 1.6, either way. Both missed our pass mark of 1.5."], "members": [{"member": "H", "note": "In r²SCAN the guest has moved 0.8 Å off the site of the Se that it replaces, so it isn't a plain substitution.", "r²SCAN": -67.0, "HSE06": -67.0, "PBEsol": -67.0}, {"member": "F", "note": "It's rough in r²SCAN and PBEsol, for a reason that its own record gives. In r²SCAN the guest has moved 0.6 Å off the site of the Se that it replaces, so it isn't a plain substitution.", "r²SCAN": -55.0, "HSE06": -54.0, "PBEsol": -56.0}], "agreement": {"margin": 2.0, "all methods": {"on_each_member's_sign": {"agree": 2, "disagree": 0}, "on_each_pair's_order": {"agree": 1, "disagree": 0}}, "HSE06 against r²SCAN": {"on_each_member's_sign": {"agree": 2, "disagree": 0}, "on_each_pair's_order": {"agree": 1, "disagree": 0}, "mean_difference": 0.5, "mean_absolute_difference_as_percent_of_the_mean_size": 0.8, "mean_absolute_difference_in_changes_between_members_as_percent_of_their_mean_size": 8.3}, "PBEsol against r²SCAN": {"on_each_member's_sign": {"agree": 2, "disagree": 0}, "on_each_pair's_order": {"agree": 1, "disagree": 0}, "mean_difference": -0.5, "mean_absolute_difference_as_percent_of_the_mean_size": 0.8, "mean_absolute_difference_in_changes_between_members_as_percent_of_their_mean_size": 8.3}}}]}